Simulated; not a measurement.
{"formula": "CuF2", "space_group": "P2_1/c", "property": "phonon spectrum", "method": {"name": "harmonic phonons by finite displacements in r²SCAN", "program": "The DFT code for the forces and phonopy 4.13 for the interpolation, with our own scripts for the force constants and sums", "known_error": "In our tests of r²SCAN on magnetic insulators, mostly with a U, the highest optical frequency at Γ, without any longitudinal shift, was typically 1% from the measured one and at worst 35% (17 crystals), and the entropy, which lacks the spins' part, up to 22% too low (4)."}, "notes": ["The force constants are from frozen waves at 8 distinct wavevectors, on a superlattice that is at least 6 Å across.", "The LO–TO splitting is from Born charges and ε∞ found by perturbation theory with PBEsol+U, on the crystal as relaxed in PBEsol+U, with a U of 7 eV on Cu, so the longitudinal modes and the highest frequency are less sure than the rest.", "The optical frequencies at Γ are without the shift of the longitudinal modes.", "On a superlattice under 10 Å across the displacements may be off by 5% or more, since it has few of the long waves on which they rest.", "The sums over the modes are given whether or not the crystal survives to each temperature, and leave out anharmonicity, thermal expansion and the spins' part.", "An instability between the calculated wavevectors could be missed, as could a weak one to a uniform strain.", "The Debye temperature is that of a Debye spectrum with the same mean frequency, and can lie far from the usual one, which rests on the sound waves.", "The dispersion's lines are in the reciprocal axes of the conventional cell, and run from Γ up to the wave that doubles the primitive cell. A point with * is interpolated, which is least sure for the lowest branches, and can make a real mode imaginary. At ζ = 0 the longitudinal modes have their shift for that direction. On a superlattice under 10 Å across, a low mode with * can be off by half or more, as one was in our test of HfVGe.", "Wavevectors q are in the reciprocal axes of the conventional cell.", "The remaining notes are on the crystal's structure and ground state.", "r²SCAN can choose the wrong magnetic order, or give one to a crystal that really has none."], "caution": "The crystal's structure or ground state is in some doubt; see the notes after the results.", "structure": {"cell": {"a": 3.331, "b": 4.528, "c": 5.304, "beta": 120.6}, "sites": [["Cu", "2a", 0, 0, 0], ["F", "4e", 0.2486, 0.2, 0.791]], "relaxed_in": "r²SCAN", "starting_structure": "a calculated one from the Open Quantum Materials Database"}, "values": {"has_imaginary_modes": false, "highest_frequency_cm-1": 601, "optical_frequencies_at_gamma_cm-1": [66, 133, 179, 212, 221, 225, 239, 256, 284, 362, 364, 367, 496, 507, 538], "highest_longitudinal_frequency_at_gamma_cm-1": 601, "frequencies_at_zone_boundary_cm-1": {"q = (1/2, 0, 0)": [71, 90, 119, 145, 147, 177, 197, 202, 229, 255, 280, 315, 337, 368, 411, 508, 520, 534], "q = (1/2, 1/2, 0)": [81, 81, 122, 122, 150, 150, 201, 201, 240, 240, 299, 299, 363, 363, 453, 453, 532, 532], "q = (0, 0, 1/2)": [84, 84, 112, 112, 172, 172, 184, 184, 253, 253, 283, 283, 311, 311, 455, 455, 562, 562], "q = (0, 1/2, 0)": [88, 88, 109, 109, 142, 142, 213, 213, 237, 237, 294, 294, 309, 309, 453, 453, 562, 562], "q = (0, 1/2, 1/2)": [88, 88, 109, 109, 157, 157, 166, 166, 257, 257, 267, 267, 377, 377, 496, 496, 499, 499], "q = (1/2, 1/2, 1/2)": [108, 108, 138, 138, 158, 158, 183, 183, 252, 252, 262, 262, 391, 391, 458, 458, 527, 527], "q = (1/2, 0, 1/2)": [121, 121, 128, 128, 176, 176, 191, 191, 228, 228, 327, 327, 348, 348, 456, 456, 525, 525]}, "dispersion_cm-1": {"(ζ, 0, 0)": {"ζ = 0": [0, 0, 0, 66, 133, 212, 221, 225, 231, 245, 256, 284, 364, 367, 444, 499, 507, 538], "ζ = 1/8*": [27, 36, 62, 77, 136, 208, 216, 227, 230, 240, 265, 285, 358, 366, 440, 503, 508, 538], "ζ = 1/4*": [50, 68, 97, 114, 140, 198, 207, 214, 233, 239, 285, 287, 347, 364, 431, 508, 511, 536], "ζ = 3/8*": [66, 87, 113, 141, 143, 185, 200, 203, 230, 250, 284, 306, 338, 366, 418, 508, 518, 535], "ζ = 1/2": [71, 90, 119, 145, 147, 177, 197, 202, 229, 255, 280, 315, 337, 368, 411, 508, 520, 534]}, "(0, ζ, 0)": {"ζ = 0": [0, 0, 0, 66, 142, 179, 212, 221, 239, 249, 256, 284, 362, 364, 377, 496, 538, 594], "ζ = 1/8*": [23, 36, 39, 74, 139, 177, 214, 220, 237, 247, 262, 284, 348, 358, 393, 492, 541, 591], "ζ = 1/4*": [46, 69, 76, 92, 129, 170, 218, 218, 233, 243, 273, 285, 328, 346, 414, 482, 546, 584], "ζ = 3/8*": [68, 96, 99, 106, 124, 158, 214, 217, 233, 241, 287, 288, 311, 328, 435, 469, 553, 573], "ζ = 1/2": [88, 88, 109, 109, 142, 142, 213, 213, 237, 237, 294, 294, 309, 309, 453, 453, 562, 562]}, "(0, 0, ζ)": {"ζ = 0": [0, 0, 0, 66, 133, 200, 212, 221, 225, 252, 256, 284, 364, 365, 367, 507, 538, 590], "ζ = 1/8*": [20, 36, 47, 77, 129, 198, 207, 220, 229, 249, 264, 283, 342, 363, 387, 503, 541, 588], "ζ = 1/4*": [41, 69, 87, 102, 119, 192, 199, 213, 237, 249, 276, 281, 320, 350, 409, 491, 546, 581], "ζ = 3/8*": [63, 95, 105, 108, 139, 185, 189, 198, 247, 252, 278, 292, 299, 331, 432, 475, 553, 572], "ζ = 1/2": [84, 84, 112, 112, 172, 172, 184, 184, 253, 253, 283, 283, 311, 311, 455, 455, 562, 562]}}, "density_of_states": {"bin_width_cm-1": 40, "percent_of_modes": [1, 4, 12, 13, 10, 10, 9, 8, 5, 5, 3, 4, 5, 9, 1]}, "mean_frequency_cm-1": 270, "mean_frequency_by_element_cm-1": {"Cu": 214, "F": 299}, "debye_temperature_of_the_mean_frequency_K": 519, "widest_gap_cm-1": 0, "zero_point_energy_meV_per_atom": 50.3, "vibrational_free_energy_meV_per_atom": {"50 K": 50, "100 K": 48, "200 K": 36, "298 K": 14, "600 K": -90, "1000 K": -285}, "vibrational_entropy_J_per_K_mol_atoms": {"50 K": 1.8, "100 K": 6.7, "200 K": 16.7, "298 K": 24.6, "600 K": 40.5, "1000 K": 52.9}, "isochoric_heat_capacity_J_per_K_mol_atoms": {"50 K": 4.1, "100 K": 10.5, "200 K": 18.0, "298 K": 21.2, "600 K": 23.9, "1000 K": 24.5}, "isochoric_specific_heat_at_298_K_J_per_g_K": 0.625, "mean_on_site_force_constant_N_per_m": {"Cu": 238, "F": 123}, "rms_displacement_along_one_axis_at_298_K_Å": {"Cu": 0.097, "F": 0.12}, "rms_displacement_along_one_axis_at_0_K_Å": {"Cu": 0.043, "F": 0.064}, "rms_displacement_by_axis_at_298_K_Å": {"Cu": {"a": 0.093, "b": 0.102, "c": 0.082}, "F": {"a": 0.111, "b": 0.126, "c": 0.107}}}, "measured": ["The measured heat capacity is 21.83 J/(K·mol of atoms), at 298.15 K, by low-temperature calorimetry (Boo and Stout, The Journal of Chemical Physics, 1979).", "The measured standard entropy is 25.81 J/(K·mol of atoms), at 298.15 K, by low-temperature calorimetry (Boo and Stout, The Journal of Chemical Physics, 1979).", "A measured heat capacity is at constant pressure, and so tends to lie above one at constant volume. It also includes any share of the spins and of the conduction electrons.", "A measured entropy includes any share of the spins and of the conduction electrons, and what expansion adds, which a value at a fixed volume leaves out.", "Measured: heat capacity 65.55 J/(mol K) (298 K).", "Measured: heat capacity 65.49 J/(mol K) (298.15 K, low-temperature calorimetry).", "Measured: heat capacity 66 J/(mol K).", "Measured: standard entropy 77 J/(mol K).", "Measured: standard entropy 77.4 J/(mol K) (monoclinic, 298 K)."], "ground_state": {"method": "r²SCAN", "program": "dft", "energy_above_hull_meV_per_atom": 0, "magnetic_order": "antiferromagnetic"}, "notes_on_the_results": {"notes": ["The zone's boundary is listed only where a wave doubles the cell. The softest mode there has 65% of its kinetic energy on Cu and 35% on F, and moves the atoms mostly along c.", "The spectrum has no gap wider than 6 cm⁻¹.", "The forces are those of its calculated antiferromagnetic order at 0 K.", "The remaining notes are on the crystal's structure and ground state.", "The crystal's relaxation began in space group P4_2/mnm with 6 atoms in the primitive cell, and didn't keep that symmetry.", "Only estimates put some other structures of this formula higher, so one may still be lower. They rest partly on a stored DFT result in the DFT code's r²SCAN, and partly on a structure that a learned potential relaxed, and DFT didn't.", "Without a U, the gap in r²SCAN of a compound with moments on an open d shell can be several times too narrow."]}, "run_times": {"this_property": ["r²SCAN single point (12 atoms, 160 k-points, spin-polarised): 23 s on 4 vCPUs (AMD EPYC).", "r²SCAN single point, 50 runs (spin-polarised): from 9 s (12 atoms, 160 k-points) to 29 s (24 atoms, 80 k-points) on 16 vCPUs (AMD EPYC), summing to 14 min.", "PBEsol+U single point, 5 runs (12 atoms, spin-polarised): from 5 s (36 k-points, light settings) to 21 s (294 k-points) on 4 vCPUs (AMD EPYC), summing to 53 s.", "PBEsol+U search for the lowest filling of the orbitals, 2 runs (12 atoms, 24 k-points, spin-polarised, light settings): 6 to 13 s each on 4 vCPUs (AMD EPYC).", "PBEsol+U relaxation (12 atoms, 72 k-points, spin-polarised, 7 steps): 11 s on 16 vCPUs (AMD EPYC).", "PBEsol+U single point with band energies, 2 runs (12 atoms, 294 k-points, spin-polarised): 10 s (bands at 34 k-points) and 17 s (bands at 153 k-points) on 16 vCPUs (AMD EPYC).", "PBEsol+U DFPT permittivity and Born charges with their ground state (12 atoms, 72 k-points, further k-points of its own for the field's response, spin-polarised): 16 s on 16 vCPUs (AMD EPYC).", "phonopy, phonon spectrum and thermal properties from given force constants (6 atoms): 2 s on 4 vCPUs (AMD EPYC).", "phonopy, phonon density of states from given force constants (6 atoms): 2 s on 4 vCPUs (AMD EPYC).", "phonopy, phonon dispersion from given force constants (6 atoms): 1 s on 4 vCPUs (AMD EPYC).", "Together these used 4.0 vCPU-hours."]}}